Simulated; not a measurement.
{"formula": "La4RhSn2", "space_group": "P2_1/m", "property": "plasma frequency and Fermi velocity", "method": {"name": "r²SCAN", "program": "The DFT code and BoltzTraP2 26.3.1", "known_error": "In our tests on 28 metals, its plasma frequencies missed the measured ones by 13% in the median and were mostly too high, most of all in the magnets Fe and FeSn, at 1.7 and 2.6 times the measured."}, "notes": ["BoltzTraP2 interpolated the bands from 938 irreducible k-points. The sums over the Fermi surface are at 300 K, without spin–orbit coupling. The plasma frequency is Drude's, unscreened. All electrons are taken to have one mean free path λ, which isn't calculated. Correlations that make electrons heavier are left out.", "These are the figures of the magnetic order that is given, and can change much with that order."], "caution": "The crystal's structure or ground state is in some doubt; see the notes after the results.", "structure": {"cell": {"a": 6.88, "b": 7.145, "c": 9.55, "beta": 105.7}, "sites": [["La", "2e", 0.1878, 0.25, 0.1009], ["La", "2e", 0.7488, 0.25, 0.6131], ["La", "4f", 0.2929, 0.0022, 0.747], ["Rh", "2e", 0.4765, 0.25, 0.3715], ["Sn", "2e", 0.1192, 0.25, 0.4345], ["Sn", "2e", 0.6868, 0.25, 0.9491]], "relaxed_in": "r²SCAN", "starting_structure": "a calculated one from the Alexandria database"}, "values": {"plasma_frequency_eV": 1.41, "rms_fermi_velocity_1e5_m_per_s": 2.39, "resistivity_times_mean_free_path_1e-16_ohm_m2": 62.3, "lowest_plasma_frequency_eV": 1.03, "highest_plasma_frequency_eV": 1.77, "resistivity_times_mean_free_path_along_best_axis_1e-16_ohm_m2": 40.1, "resistivity_times_mean_free_path_along_worst_axis_1e-16_ohm_m2": 107, "spin_polarisation_of_current_percent": 17}, "ground_state": {"method": "r²SCAN", "program": "dft", "energy_above_hull_meV_per_atom": 83, "magnetic_order": "ferromagnetic", "kind_of_order_is_decided_in_this_method": false}, "notes_on_the_results": {"notes": ["The plasma frequency is 1.77 eV along b, 1.33 at 13° from the normal to the ab plane and 1.03 at 13° from a, with a root mean square of 1.41.", "The resistivity times λ is 40.1 × 10⁻¹⁶ Ω m² along b, 71.9 at 12° from the normal to the ab plane and 107 at 12° from a, with a harmonic mean of 62.3.", "The mean plasma frequency is 1.08 eV for the majority spin and 0.91 eV for the minority spin, which add in squares. In these sums the two spins have 0.28 and 0.15 states per eV and atom, with root-mean-square velocities of 2.27 and 2.59 × 10⁵ m/s. With one relaxation time, the current's spin polarisation is 17%, in favour of the majority spin.", "The remaining notes are on the crystal's structure and ground state.", "The magnetic order is undecided, since the lowest states are too close to rank with confidence. DFT often gives a metal weak moments that the real one lacks, so this one's may not be real."]}, "run_times": {"this_property": ["r²SCAN single point with band energies, 8 runs (14 atoms, 200 k-points, spin-polarised): from 89 s (bands at 63 k-points) to 4.4 min (bands at 320 k-points) on 16 vCPUs, summing to 21 min.", "BoltzTraP2, band interpolation and Boltzmann transport, 4 runs (14 atoms, 13 bands): from 3 s (63 irreducible k-points) to 8 s (938 irreducible k-points) on 4 vCPUs (AMD EPYC), summing to 17 s.", "Together these used 5.6 vCPU-hours."]}}